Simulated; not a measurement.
{"formula": "CaY2HfO6", "space_group": "R3", "property": "Pockels effect", "method": {"name": "r²SCAN perturbation theory for χ⁽²⁾, the Raman tensors, the Born charges and the vibrations at Γ, in a clamped cell at 0 K and at low optical frequency", "program": "The DFT code, with our own scripts for combining those by Veithen, Gonze and Ghosez's formula", "known_error": "In our tests on ten bulk crystals with gaps over 1.5 eV in r²SCAN, a main entry was typically 16% from the measured one and 0.6 to 1.3 times it, but three or four times off against films of AlN and GaN, and other entries were rougher."}, "notes": ["r is in Voigt's notation, with x along a and z along c. Symmetry gives the entries that aren't listed, and all change sign in the inverted crystal.", "Each largest value is over all polarisations of the light and directions of the field. The field's sense, which isn't given, is the one that makes r positive, and its parts' signs follow that.", "A field E changes the refractive index n by −n³rE/2.", "The values leave out spin–orbit coupling.", "The remaining notes are on the crystal's structure and ground state.", "The gap in r²SCAN is typically 20 to 30% too narrow, by our tests."], "values": {"largest_r_pm_per_V": 1.63, "largest_n3r_pm_per_V": 12.4, "largest_n3r_over_the_permittivity_along_the_field_pm_per_V": 0.86, "of_the_largest_r": {"light_polarised": "at θ = 74° from z and φ = 0° from x", "field": "at θ = 48° from z and φ = −9° from x", "electrons_part_pm_per_V": 0.25, "ions_part_pm_per_V": 1.38, "clamped_permittivity_along_the_field": 14.4, "vibrations_that_give_most": [{"frequency_cm-1": 246, "part_pm_per_V": 0.36, "kinetic_energy": "38% on Ca, 38% on O and 24% on Y"}, {"frequency_cm-1": 376, "part_pm_per_V": 0.35, "kinetic_energy": "93% on O"}, {"frequency_cm-1": 422, "part_pm_per_V": -0.2, "kinetic_energy": "96% on O"}]}, "r_pm_per_V": {"r13": -1.13, "r11": -1.04, "r33": -0.65, "r51": -0.46, "r22": -0.16, "r41": -0.07}, "electrons_parts_pm_per_V": {"r13": -0.13, "r11": -0.18, "r33": 0.06, "r51": -0.14, "r22": 0.0, "r41": 0.0}, "ions_parts_pm_per_V": {"r13": -1.0, "r11": -0.86, "r33": -0.71, "r51": -0.32, "r22": -0.15, "r41": -0.07}, "refractive_indices_for_light_polarised": {"across c": 1.969, "along c": 1.916}}, "structure": {"cell": {"a": 5.692, "c": 14.922}, "sites": [["Ca", "3a", 0, 0, 0], ["Y", "3a", 0, 0, 0.2186], ["Y", "3a", 0, 0, 0.7212], ["Hf", "3a", 0, 0, 0.5093], ["O", "9b", 0.0073, 0.3699, 0.7803], ["O", "9b", 0.0584, 0.6732, 0.2733]], "relaxed_in": "r²SCAN", "starting_structure": "a calculated one from the Alexandria database"}, "ground_state": {"method": "r²SCAN", "program": "dft", "energy_above_hull_meV_per_atom": 49, "magnetic_order": "none"}, "notes_on_the_results": {"notes": ["The electrons' response keeps r²SCAN's own gap, which is about 5.3 eV on its k-mesh, though a mesh can miss the band edges. The cell is clamped, as above its acoustic resonances, so the part that a piezoelectric strain adds is left out.", "The product n³r is largest for about the same light and field as r.", "The ratio of n³r to the clamped permittivity along the field is largest for about the same light and field as r."]}, "run_times": {"this_property": ["r²SCAN DFPT Raman tensors and χ⁽²⁾ with their ground state (10 atoms, 3×3×3 k-mesh, 4×4×4 k-mesh for the density and further k-points of its own for the field's response): 49 s on 16 vCPUs (Intel Xeon).", "r²SCAN DFPT Γ-point phonons, permittivity and Born charges with their ground state (10 atoms, 4×4×4 k-mesh, further k-points of its own for the field's response): 23 s on 16 vCPUs (Intel Xeon).", "Together these used 19 vCPU-minutes."]}}